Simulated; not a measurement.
{"formula": "BaCu2SiSe3S", "space_group": "P1", "property": "lattice thermal conductivity", "of": {"temperature_K": 300}, "method": {"name": "the phonons' Boltzmann equation with three-phonon, four-phonon and isotope scattering, and wave-like tunnelling between branches, on forces from r²SCAN+rVV10", "program": "The DFT code, phono3py 4.13 and FourPhonon 1.3, with our own scripts for the force constants", "known_error": "In our tests near 300 K, some in PBEsol, crystals that were too anharmonic for this method or had imaginary modes came out at 0.3 to 4 times the measured value."}, "notes": ["Se and S are ordered here on sites with like surroundings, over which a real sample may mix them at random. The conductivity is the ordered model's. Scattering by disorder is left out, so the disordered alloy's may be several times lower, above all where it mixes unlike masses.", "An element's sites are numbered in the order in which the structure lists them.", "Wavevectors q are in the reciprocal axes of the conventional cell.", "The remaining notes are on the crystal's structure and ground state.", "r²SCAN+rVV10 puts Cu's and Ag's filled d levels too high, so such a compound's gap is typically 0.6 to 1.1 eV too narrow, and can close."], "caution": "Some of these results are doubtful; see the notes after them.", "values": {"conductivity_W_per_m_K": null}, "structure": {"cell": {"a": 6.351, "b": 6.191, "c": 6.464, "alpha": 78.85, "beta": 61.42, "gamma": 59.36}, "sites": [["Ba", "1a", 0, 0, 0], ["Cu", "1a", 0.4793, 0.2939, 0.5899], ["Cu", "1a", 0.3563, 0.7607, 0.3966], ["Si", "1a", -0.0136, 0.5081, 0.516], ["Se", "1a", 0.3698, 0.4806, 0.1876], ["Se", "1a", 0.5993, 0.852, 0.513], ["Se", "1a", 0.9336, 0.1719, 0.5038], ["S", "1a", 0.0267, 0.5196, 0.8213]], "relaxed_in": "r²SCAN+rVV10", "starting_structure": "a calculated one from the Open Quantum Materials Database"}, "ground_state": {"method": "r²SCAN+rVV10", "program": "dft", "energy_above_hull_meV_per_atom": 51, "magnetic_order": "none"}, "notes_on_the_results": {"notes": ["The conductivity isn't settled, since at 300 K the calculated widths of its phonons are on average 32.2% of their frequencies, counting none as over 100%, and we trust this perturbation theory only up to 8%. Without four-phonon scattering, whose calculated rates are unsure once they are so high, the mean width would be 15.8%. The fitted force constants give no imaginary phonon.", "The solution itself came to 0.28 W/(m K), as a mean over directions. That and the figures below may be far off, and count as no values. In our tests, crystals that were too anharmonic mostly came out at 0.4 to 0.9 times their measured conductivities, but CuI at 4 times. The force constants were fitted to the forces in 296 randomly displaced supercells, with Born charges found by perturbation theory with r²SCAN.", "By direction, the solution came to 0.37 W/(m K) along a, 0.28 along b and 0.26 along c, and its principal values are 0.21, 0.27 and 0.37. The lowest lies 14° from the normal to a and b.", "The heat capacity is 1.60 MJ/(m³ K). In displacements as large as classical thermal motion's, the cubic forces are 20% of the harmonic ones. The strongest bonds set that figure, which says little of a loosely held atom. Over all the modes, most of which carry little heat, the phonons' widths are on average 32.2% of their frequencies, and would be 15.8% without four-phonon scattering. Four-phonon collisions make 40% of the scattering of those that carry the heat.", "Half of the heat is carried by phonons below 94 cm⁻¹, and nine tenths below 407, in a spectrum that reaches 516 and whose widest gap runs from 293 to 393. Half is carried by free paths of over 0.35 nm, in modes that hold 9.3% of the heat capacity. Half is carried by phonons that are faster than 0.90 km/s, and half by those that live longer than 0.41 ps. These medians follow whichever modes still carry the heat, so more scattering can raise them.", "By frequency, in steps of 50 cm⁻¹ from zero, the shares of the heat are 27, 28, 19, 8, 2, 1, 0, 2 and 11%, with 3% above 450. By branch, counted from the lowest at each wavevector, the first 6 carry 2, 9, 6, 11, 5 and 2%, and the other 18 together 65%.", "These are the 8 modes with the largest shares of the heat on this mesh of 1,331 wavevectors, each with its number of equivalent wavevectors, its frequency, speed and lifetime, and their joint share: branch 4 at q = (1/11, 1/11, 0), ×2, 23 cm⁻¹, 3.5 km/s, 0.85 ps, 1.0%; branch 4 at q = (1/11, 0, 0), ×2, 27 cm⁻¹, 3.9 km/s, 0.56 ps, 0.8%; branch 4 at q = (1/11, 1/11, 1/11), ×2, 26 cm⁻¹, 3.9 km/s, 0.53 ps, 0.7%; branch 2 at q = (1/11, 1/11, −1/11), ×2, 19 cm⁻¹, 1.9 km/s, 2.4 ps, 0.6%; branch 4 at q = (1/11, 1/11, 2/11), ×2, 33 cm⁻¹, 2.9 km/s, 0.75 ps, 0.4%; branch 1 at q = (0, 1/11, −1/11), ×2, 12 cm⁻¹, 1.5 km/s, 2.2 ps, 0.4%; branch 2 at q = (2/11, 2/11, 1/11), ×2, 19 cm⁻¹, 1.9 km/s, 1.6 ps, 0.4%; branch 23 at q = (0, 1/11, −1/11), ×2, 412 cm⁻¹, 2.8 km/s, 1.1 ps, 0.4%. The modes nearest Γ also stand for the longer waves that the mesh misses, so their shares, and those of the lowest frequencies, depend on the mesh. The four-phonon rates are sampled at random, so the lifetime and share of a mode that is scattered mostly that way can be far off.", "It would be 45% higher without four-phonon scattering, 2% higher with one isotope of each element, and the same by relaxation times, which treat every collision as resisting the flow. Tunnelling between modes gives 78% of it, or 0.22 W/(m K), which is left out of the shares of the heat above. In grains of 100 nm, whose walls scatter every phonon, it is 0.28 W/(m K), or 100% as much. That includes 0.22 W/(m K) of tunnelling, which was calculated again with the walls' scattering added to the modes' widths. Of the heat in those grains, tunnelling aside, half is carried below 94 cm⁻¹ and nine tenths below 407, and the lowest three branches carry 17%. With tunnelling, the conductivity within such a grain is 0.37 W/(m K) along a, 0.28 along b and 0.26 along c. Tunnelling isn't calculated again for the mean values without four-phonon scattering and with one isotope of each element, but is held at 0.22 W/(m K).", "By the fitted force constants, the lowest optical mode at Γ is 18 cm⁻¹, with 68% of its kinetic energy on Cu (62% on Cu1) and 19% on Se (14% on Se1); and the lowest mode of the waves that double the cell, at q = (1/2, 1/2, 1/2), is 6 cm⁻¹, with 69% of its kinetic energy on Cu (60% on Cu1), 18% on Se (11% on Se1) and 12% on Ba. Under 40 cm⁻¹ the fit can be off by tens of cm⁻¹, and can hide a weak instability. A mode can be low because its atoms are heavy, so these shares needn't show which atom is held most loosely.", "At 300 K its phonons are strongly damped. Heat then also shifts their frequencies, which is left out, and can change the value by a third or more.", "In its harmonic spectrum, by frozen waves, a mode at Γ or on the zone's boundary is too soft, beside the calculation's noise, to be sure of its frequency or that it's real.", "The remaining notes are on the crystal's structure and ground state.", "The crystal's relaxation moved far from the starting structure."]}, "run_times": {"this_property": ["Drawing of randomly displaced supercells: 2 s on 4 vCPUs (Intel Xeon).", "r²SCAN+rVV10 single point, 220 runs: from 5 s (32 atoms, 2×2×2 k-mesh) to 37 s (40 atoms, 9 k-points) on 16 vCPUs, summing to 41 min.", "r²SCAN+rVV10 single point, 80 runs (24 atoms): from 14 s (9 k-points) to 27 s (12 k-points) on 4 vCPUs, summing to 26 min.", "r²SCAN DFPT permittivity and Born charges with their ground state (8 atoms, 5×5×5 k-mesh, further k-points of its own for the field's response): 53 s on 16 vCPUs (AMD EPYC).", "phono3py and FourPhonon, phonon Boltzmann transport with three-phonon scattering and randomly sampled four-phonon processes, after a fit of force constants to given forces (8 atoms, 1,331 three-phonon q-points): 12 min on 16 vCPUs (Intel Xeon).", "Together these used 16 vCPU-hours."]}}